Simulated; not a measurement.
{"formula": "CaPd3Ge2", "space_group": "C2/m", "property": "band gap", "method": {"name": "HSE06, without phonons or spin–orbit coupling", "program": "dft", "known_error": "In our tests HSE06 closed several narrow gaps, of up to 0.3 eV, and an optical one of 0.75 eV. A zero can also be false where the real crystal has a lower symmetry."}, "values": {"band_gap_eV": 0.0}, "structure": {"cell": {"a": 16.616, "b": 4.022, "c": 10.019, "beta": 107.47}, "sites": [["Ca", "2a", 0, 0, 0], ["Ca", "4i", 0.1583, 0, 0.7008], ["Pd", "2d", 0, 0.5, 0.5], ["Pd", "4i", 0.0392, 0, 0.3281], ["Pd", "4i", 0.2168, 0, 0.3939], ["Pd", "4i", 0.3206, 0, 0.0356], ["Pd", "4i", 0.3787, 0, 0.799], ["Ge", "4i", 0.1964, 0, 0.1304], ["Ge", "4i", 0.3621, 0, 0.5454], ["Ge", "4i", 0.4602, 0, 0.2202]], "relaxed_in": "r²SCAN", "starting_structure": "a calculated one from the Alexandria database"}, "ground_state": {"method": "r²SCAN", "program": "dft", "energy_above_hull_meV_per_atom": 8, "band_gap_eV": 0.0, "magnetic_order": "none"}, "run_times": {"this_property": ["HSE06 single point with band energies (18 atoms, 60 k-points, bands at 10 k-points): 89 s on 16 vCPUs (AMD EPYC)."]}}